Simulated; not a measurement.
{"formula": "Mg2NF", "space_group": "I4_1/amd", "property": "Seebeck coefficient against doping and temperature", "of": {"carriers": "electrons"}, "method": {"name": "Boltzmann equation at a constant relaxation time, on r²SCAN's bands with spin–orbit coupling", "program": "The DFT code and BoltzTraP2 26.3.1"}, "notes": ["BoltzTraP2 interpolated the bands from 147 k-points that symmetry leaves distinct, and misses further points near the edges by about 1 meV.", "Each mass is that of one parabolic band with as many electrons and the same conductivity or Seebeck coefficient.", "The values without an axis are for grains of all orientations side by side.", "While one sign of carrier conducts, the coefficient depends on how the relaxation time changes with energy, and not on its length. The second set of values has scattering in proportion to the density of states, which in doped crystals missed measurements by more, nearly always falling short, and sometimes had the wrong sign.", "The highest power factor is sought among the dopings of 10¹⁷ to 10²¹ per cm³ that give the coefficient the carriers' own sign, and leave the Fermi level within 0.5 eV of the gap.", "Doping only moves the Fermi level in the static crystal's bands, which is crude at 10²¹ per cm³. Phonon drag and polarons are left out, and whether the crystal can be so doped or so heated isn't calculated.", "The remaining notes are on the crystal's structure and ground state.", "The gap in r²SCAN is typically 20 to 30% too narrow, by our tests."], "caution": "Some of these results are doubtful; see the notes after them.", "structure": {"origin_choice": 2, "cell": {"a": 4.173, "c": 10.054}, "sites": [["Mg", "8e", 0, 0.25, 0.0874], ["N", "4a", 0, 0.75, 0.125], ["F", "4b", 0, 0.25, 0.375]], "relaxed_in": "r²SCAN", "starting_structure": "a calculated one from the Materials Project"}, "values": {"net_doping_per_cm3": [1e+18, 1e+19, 1e+20, 1e+21], "seebeck_coefficient_microvolt_per_K": {"300 K": [-343, -160, -45, null], "600 K": [-434, -241, -86, null], "900 K": [-488, -292, -121, null]}, "seebeck_coefficient_with_scattering_by_density_of_states_microvolt_per_K": {"300 K": [-294, -121, -25, null], "600 K": [-384, -194, -53, null], "900 K": [-436, -242, -80, null]}, "seebeck_coefficient_by_axis_microvolt_per_K": {"a": {"300 K": [-343, -160, -45, null], "600 K": [-434, -241, -86, null], "900 K": [-488, -293, -122, null]}, "c": {"300 K": [-343, -160, -44, null], "600 K": [-433, -240, -85, null], "900 K": [-487, -292, -120, null]}}, "conductivity_over_relaxation_time_1e18_per_ohm_m_s": {"300 K": [0.089, 0.88, 8.0, null], "600 K": [0.086, 0.85, 7.9, null], "900 K": [0.083, 0.82, 7.7, null]}, "conductivity_over_relaxation_time_by_axis_1e18_per_ohm_m_s": {"a": {"300 K": [0.087, 0.86, 7.9, null], "600 K": [0.084, 0.84, 7.8, null], "900 K": [0.081, 0.81, 7.6, null]}, "c": {"300 K": [0.092, 0.91, 8.2, null], "600 K": [0.088, 0.88, 8.1, null], "900 K": [0.085, 0.84, 7.9, null]}}, "fermi_level_above_the_conduction_band_bottom_eV": {"300 K": [-0.04, 0.04, 0.24, null], "600 K": [-0.13, 0.0, 0.23, null], "900 K": [-0.25, -0.06, 0.21, null]}, "conductivity_mass_in_electron_masses": {"300 K": [0.32, 0.32, 0.35, null], "600 K": [0.33, 0.33, 0.36, null], "900 K": [0.34, 0.34, 0.36, null]}, "seebeck_mass_in_electron_masses": {"300 K": [0.31, 0.31, 0.32, null], "600 K": [0.31, 0.32, 0.32, null], "900 K": [0.32, 0.32, 0.33, null]}, "highest_power_factor_over_relaxation_time_1e10_W_per_m_K2_s": {"300 K": 2.3, "600 K": 6.3, "900 K": 11}, "doping_at_that_power_factor_per_cm3": {"300 K": 2e+19, "600 K": 4e+19, "900 K": 8e+19}, "seebeck_coefficient_at_that_power_factor_microvolt_per_K": {"300 K": -129, "600 K": -136, "900 K": -136}, "gap_of_these_bands_eV": 2.91}, "ground_state": {"method": "r²SCAN", "program": "dft", "energy_above_hull_meV_per_atom": 4, "magnetic_order": "none"}, "notes_on_the_results": {"notes": ["The bands have a gap of 2.91 eV, against a gap of 2.91 eV without spin–orbit coupling.", "Within 0.3 eV of their bottom, the conduction bands have minima at Γ (one valley).", "A null Seebeck coefficient at one doping is where the Fermi level would lie over 0.5 eV beyond the gap, which wasn't calculated."], "on_the_method": {"known_error": "In our only tests with gaps over 1 eV in r²SCAN, on three oxides and TiCoSb, whose gaps reach 2.2 eV, it fell short of all 14 measured coefficients, typically by a third."}}, "run_times": {"this_property": ["r²SCAN+SOC single point with band energies, 2 runs (8 atoms, 128 k-points): 7 s (bands at 60 k-points) and 8 s (bands at 102 k-points) on 16 vCPUs (AMD EPYC).", "r²SCAN+SOC single point with band energies (8 atoms, 128 k-points, bands at 17 k-points): 10 s on 4 vCPUs (AMD EPYC).", "BoltzTraP2, band interpolation and Boltzmann transport (8 atoms, 6 bands, 147 irreducible k-points): 8 s on 4 vCPUs (AMD EPYC).", "BoltzTraP2, band interpolation and search for valleys (8 atoms, 6 bands, 147 irreducible k-points): 5 s on 4 vCPUs (AMD EPYC).", "Together these used 5.5 vCPU-minutes."]}}